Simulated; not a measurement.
{"formula": "Ga3AlN4", "space_group": "Cm", "property": "point defect", "of": {"defect": "Al vacancy"}, "method": {"name": "HSE06 supercell at one k-point, with the atoms held where r²SCAN left them after a search in PBEsol, and corrected for its size", "program": "VASP 6.6.1, with our DFT code for the band gap and the permittivities, and pydefect 0.10.1 for the correction", "known_error": "This sort of defect wasn't checked systematically, but donors' levels deeper than 0.1 eV were 0.3 eV from measured ones on average, and anion vacancies' 0.5 eV; it binds localised holes less deeply than our study in r²SCAN, by up to 2 eV in the widest gaps."}, "notes": ["Charges from +3 to −3 were calculated, in a supercell of 72 atoms whose images lie 9.5 Å apart. There, at one mean-value k-point, away from Γ, VASP relaxed 47 defect structures with PBEsol, and then, with r²SCAN, the best at each charge that the defect held. A relaxation stops, often at its first step in the second functional, once it is predicted to gain under 4 meV more in the first or 8 meV in the second, and that gain is counted. One that runs out of steps may have up to 50 meV left. The size correction (after Kumagai and Oba) uses a static permittivity of 9.0 to 10.1 by axis.", "At a charge of −1 or above, the vacancy's holes can bond the anions around it in many ways. So further starting structures brought those anions together, or moved one towards the empty site. The most promising new structures, if any, were also relaxed in r²SCAN, and count where it finds them clearly lower. A still lower one isn't ruled out.", "The remaining notes are on the crystal's structure and ground state.", "The gap in r²SCAN is typically 20 to 30% too narrow, by our tests."], "caution": "Some of these results are doubtful; see the notes after them.", "structure": {"cell": {"a": 11.647, "b": 3.164, "c": 5.477, "beta": 118.05}, "sites": [["Ga", "2a", 0, 0, 0], ["Ga", "2a", 0.2487, 0, 0.5817], ["Ga", "2a", 0.498, 0, 0.4964], ["Al", "2a", 0.7482, 0, 0.0808], ["N", "2a", 0.1908, 0, 0.1837], ["N", "2a", 0.4379, 0, 0.7712], ["N", "2a", 0.6879, 0, 0.6937], ["N", "2a", 0.9332, 0, 0.2651]], "relaxed_in": "r²SCAN", "starting_structure": "an ordered model of a disordered alloy, made by putting other elements into a structure from the Materials Project or the Crystallography Open Database and relaxing it with the learned potential PET-OMat"}, "values": {"host_band_gap_eV": 3.73, "stable_charges": null, "transition_levels": [{"charges": "+3/0", "above_valence_band_eV": null, "below_conduction_band_eV": null}, {"charges": "0/-1", "above_valence_band_eV": 1.74, "below_conduction_band_eV": 1.99}, {"charges": "-1/-2", "above_valence_band_eV": 1.87, "below_conduction_band_eV": 1.86}, {"charges": "-2/-3", "above_valence_band_eV": 2.48, "below_conduction_band_eV": 1.25}]}, "ground_state": {"method": "r²SCAN", "program": "our DFT code", "energy_above_hull_meV_per_atom": 4, "magnetic_order": "none"}, "notes_on_the_results": {"notes": ["VASP then ran HSE06 on eight of the defect's structures and on the perfect cell, with the atoms held. Those are the states that were stable in r²SCAN or might become so, and the hybrid hasn't tested any other charge. The valence-band top is the perfect cell's highest level, moved by r²SCAN's step from its k-point to the true top, and the gap of 3.7 eV is HSE06's by our DFT code.", "The study in r²SCAN has these doubts. The closed shell at a charge of +1 came out unstable beside a stable open one, from whose structure it wasn't started. So a lower form or spin of it may have been missed, and its energy and levels aren't settled. The hybrid ran only on its structures, so a level beside a charge of +1 isn't settled here either.", "As the Fermi level rises through the gap, the defect's charge seems to go from +3 to 0, then −1, then −2, then −3. (+3/0) isn't settled, and came out 0.84 eV above the valence-band top and 2.89 eV below the conduction-band bottom. It takes more than one electron at once (negative U), and there the charge +2 lies 0.11 eV higher and +1 lies 0.40 eV higher. (0/−1) lies 1.74 eV above the valence-band top and 1.99 eV below the conduction-band bottom. (−1/−2) lies 1.87 eV above the valence-band top and 1.86 eV below the conduction-band bottom. (−2/−3) lies 2.48 eV above the valence-band top and 1.25 eV below the conduction-band bottom.", "Counting from the valence-band top, the study from r²SCAN's energies, in the same gap, has (+3/0) at 0.64 eV; (0/−1) at 1.68 eV; (−1/−2) unsettled at 1.97 eV; (−2/−3) at 2.71 eV. That study's energy at a charge of −2 isn't plain r²SCAN's, whose self-interaction tends to spread a carrier. The trapped hole's energy is taken from its orbital, as calculated in the same structure without that carrier. Not all of that study's levels are settled.", "At a charge of −3, its 4 nearest N (at first 1.90 Å away) move about 0.2 Å outwards. At a charge of −2, with one unpaired electron and 70% of the atoms' spin on one N, its 4 nearest N (at first 1.90 Å away) move about 0.2 Å outwards. At a charge of −1, with two unpaired electrons and 70% of the atoms' spin on three N, its 4 nearest N (at first 1.90 Å away) move about 0.2 Å outwards. At a charge of 0, with three unpaired electrons and 82% of the atoms' spin on four N, its 4 nearest N (at first 1.90 Å away) move about 0.25 Å outwards. At a charge of +3, one N atom nearby moves 2.0 Å, into the empty site, and then has 3 N at 1.53 to 1.57 Å.", "At a charge of +1, HSE06 leaves a force of 1.2 eV/Å, net of any in the perfect cell, on an atom of a localised state that misses being stable by 0.40 eV, so that state might gain up to some tenths of an eV by relaxing. With self-interaction taken out, the study in r²SCAN traps a hole 2.71 eV from the valence-band top, at a charge of −2. Methods can differ by half an eV or more on such a carrier, even on one structure.", "Each charge's spin was chosen at a k-point that splits degenerate levels, and in PBEsol unless another came close there, so a higher one may be the true one. At a charge of +3 it has in effect become N on Al's site beside a vacancy of N. No barrier to that change was calculated, so a plain vacancy may persist, with other levels. Only the nearest neighbours are listed, so longer bonds may be left out.", "The charge −1 is stable by only 0.07 eV, which is within this method's error, so it may not be stable at all. HSE06 often makes so wide a gap too narrow, by a few tenths of an eV or, in the widest, by over 2 eV, so levels may lie further from one edge or both than is given, and one just inside the true gap may be missed.", "Another form of this crystal is 1 meV per atom lower, so this one may be unstable to a distortion that this supercell can't hold."]}, "run_times": {"this_property": ["Our DFT code, r²SCAN single point (8 atoms, 120 k-points): 7 s on 4 vCPUs (AMD EPYC).", "Our DFT code, HSE06 single point (8 atoms, 135 k-points): 28 s on 16 vCPUs (AMD EPYC).", "Our DFT code, r²SCAN single point with band energies (8 atoms, 243 k-points, bands at 4 k-points): 7 s on 4 vCPUs (AMD EPYC).", "Our DFT code, r²SCAN DFPT Γ-point phonons, permittivity and Born charges with their ground state (8 atoms, 200 k-points, further k-points of its own for the field's response): 19 s on 16 vCPUs (AMD EPYC).", "pydefect, finite-size charge corrections, 63 runs: 2 to 4 s each on 4 vCPUs, summing to 2.4 min.", "Its runs, timed or not, include those on the perfect crystal, and the semilocal search for the defect's structures."]}}